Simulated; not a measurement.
{"formula": "Na2PdC2", "space_group": "P-3m1", "property": "effective masses", "method": {"name": "r²SCAN without spin–orbit coupling or phonons, as the bare bands' conductivity masses, averaged over each edge's carriers at 300 K", "program": "The DFT code and BoltzTraP2 26.3.1", "known_error": "In our tests against HSE06 with spin–orbit coupling, r²SCAN's mean masses were 8% off for the electrons of 12 semiconductors and 13% off for the holes of nine, which were mostly too light."}, "notes": ["A carrier's mass is the harmonic mean over directions.", "The distance to the next band is the least at one k-point, among the states within 0.1 eV of the edge.", "Spin–orbit coupling splits a degenerate valence top, and can make the holes' density-of-states mass lighter.", "The remaining notes are on the crystal's structure and ground state.", "In an intermetallic compound, boride, carbide or silicide of a transition metal, the gap in r²SCAN can be too wide as well as too narrow."], "caution": "Some of these results are doubtful; see the notes after them.", "structure": {"cell": {"a": 4.44, "c": 5.245}, "sites": [["Na", "2d", "1/3", "2/3", 0.2812], ["Pd", "1a", 0, 0, 0], ["C", "2c", 0, 0, 0.3799]], "relaxed_in": "r²SCAN", "starting_structure": "a calculated one from the Materials Project"}, "values": {"electron_mass_mₑ": 0.25, "electron_masses_by_direction_mₑ": {"in the ab plane": 0.36, "along c": 0.16}, "electron_density_of_states_mass_mₑ": 0.62, "effective_density_of_conduction_states_at_300_K_per_cm3": 1.2e+19, "conduction_bottom_at": "L", "distance_to_the_next_conduction_band_eV": 2.23, "hole_mass_mₑ": 0.83, "hole_masses_by_direction_mₑ": {"in the ab plane": 9.3, "along c": 0.3}, "hole_density_of_states_mass_mₑ": 4.8, "effective_density_of_valence_states_at_300_K_per_cm3": 2.7e+20, "valence_top_at": "A", "distance_to_the_next_valence_band_eV": 0.0}, "ground_state": {"method": "r²SCAN", "program": "dft", "energy_above_hull_meV_per_atom": 23, "magnetic_order": "none"}, "notes_on_the_results": {"notes": ["Two bands meet at the valence top.", "HSE06 puts the valence top at K, so the holes' masses may differ from these."]}, "run_times": {"this_property": ["r²SCAN single point with band energies, 5 runs (5 atoms, 5×5×5 k-mesh): from 9 s (bands at 94 k-points) to 12 s (bands at 293 k-points) on 4 vCPUs (AMD EPYC), summing to 52 s.", "BoltzTraP2, band interpolation and Boltzmann transport (5 atoms, 4 bands, 600 irreducible k-points): 14 s on 4 vCPUs (AMD EPYC).", "Together these used 4.4 vCPU-minutes."]}}